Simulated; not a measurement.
{"formula": "Cs2ZrGe2O7", "space_group": "C2/c", "property": "electric field gradients and quadrupole couplings", "method": {"name": "r²SCAN", "program": "dft", "known_error": "In our tests on 74 crystals, 83 quadrupole couplings of various elements lay typically 10% from the measured ones, and within 25% four times in five, though small ones can be far off."}, "notes": ["The gradients are for atoms at rest. Vzz is the tensor's principal value of largest size. A coupling is the size of eQVzz/h, for the isotope's tabulated quadrupole moment Q (Stone, IAEA, INDC(NDS)-0833, 2021). A site's number counts its element's sites in the structure's order.", "The remaining notes are on the crystal's structure and ground state.", "The gap in r²SCAN is typically 20 to 30% too narrow, by our tests."], "structure": {"cell": {"a": 10.17, "b": 5.84, "c": 13.755, "beta": 104.86}, "sites": [["Cs", "8f", 0.1479, 0.2266, 0.6805], ["Zr", "4c", 0.25, 0.25, 0], ["Ge", "8f", 0.0412, 0.2681, 0.3797], ["O", "4e", 0, 0.1902, 0.25], ["O", "8f", 0.1158, 0.2879, 0.0921], ["O", "8f", 0.1264, 0.4704, 0.8917], ["O", "8f", 0.1399, 0.036, 0.4342]], "relaxed_in": "r²SCAN", "starting_structure": "a guess, made by putting other elements into another crystal's structure, and relaxing or resizing it with learned potentials"}, "values": {"sites": {"Cs": {"Vzz_1e21_V_per_m2": 3.37, "asymmetry": 0.55, "isotope": "133Cs", "quadrupole_coupling_size_MHz": 0.279, "highest_NQR_line_MHz": 0.058}, "Zr": {"Vzz_1e21_V_per_m2": 4.46, "asymmetry": 0.31, "isotope": "91Zr", "quadrupole_coupling_size_MHz": 19.0, "highest_NQR_line_MHz": 5.58}, "Ge": {"Vzz_1e21_V_per_m2": 7.44, "asymmetry": 0.07, "isotope": "73Ge", "quadrupole_coupling_size_MHz": 35.2, "highest_NQR_line_MHz": 5.87}, "O1": {"Vzz_1e21_V_per_m2": 12.2, "asymmetry": 0.18, "Vzz_axis": "at 15° to its shortest bond (to Ge)", "isotope": "17O", "quadrupole_coupling_size_MHz": 7.55, "highest_NQR_line_MHz": 2.25}, "O2": {"Vzz_1e21_V_per_m2": 9.55, "asymmetry": 0.09, "Vzz_axis": "towards a neighbouring Ge", "isotope": "17O", "quadrupole_coupling_size_MHz": 5.91, "highest_NQR_line_MHz": 1.77}, "O3": {"Vzz_1e21_V_per_m2": 9.81, "asymmetry": 0.13, "Vzz_axis": "towards a neighbouring Ge", "isotope": "17O", "quadrupole_coupling_size_MHz": 6.07, "highest_NQR_line_MHz": 1.82}, "O4": {"Vzz_1e21_V_per_m2": 9.56, "asymmetry": 0.02, "Vzz_axis": "towards a neighbouring Ge", "isotope": "17O", "quadrupole_coupling_size_MHz": 5.92, "highest_NQR_line_MHz": 1.78}}}, "ground_state": {"method": "r²SCAN", "program": "dft", "energy_above_hull_meV_per_atom": 0, "magnetic_order": "none"}, "notes_on_the_results": {"notes": ["By Löwdin's projections, O1's p orbital along the axis of Vzz holds 1.50 electrons, and the two across it 1.79 each on average; O3's p orbital along the axis of Vzz holds 1.52 electrons, and the two across it 1.75 each on average; O4's p orbital along the axis of Vzz holds 1.53 electrons, and the two across it 1.76 each on average. These counts move charge from anions to cations, so they compare only between sites with like neighbours, and to about 0.03 electron. In our tests such counts followed large changes of a gradient, but not always those of about 10%."]}, "run_times": {"this_property": ["r²SCAN single point with electric field gradients (24 atoms, 120 k-points): 19 s on 16 vCPUs (Intel Xeon).", "r²SCAN single point (24 atoms, 120 k-points): 31 s on 16 vCPUs (Intel Xeon).", "Together these used 13 vCPU-minutes."]}}